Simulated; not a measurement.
{"formula": "RbThReN4", "space_group": "P2_1/m", "property": "relaxed structure and formation energy", "method": {"name": "r²SCAN", "program": "our DFT code", "known_error": "On compounds other than oxides and halides in our tests, it missed measured formation enthalpies by 0.06 eV per atom and volumes by 1.6% on average. Its competing phases and elements may have used any of our builds. Put on one zero, their energies agreed within 0.13 meV per atom in nine of ten, but about one magnetic run in fifty ended in another state."}, "notes": ["A learned potential took the relaxation's first steps, and DFT finished it. No distortion of lower symmetry was looked for, except any that an order of spins or orbitals brings, so the crystal may be unstable against one.", "The values with spin–orbit coupling rest on a further run, with no atom moved. All the others leave it out. In our tests on ThN and ThTe, the coupling raised the formation energy by 0.01 eV per atom in our DFT code, but by 0.06 and 0.03 in VASP.", "The hull is built from a list of measured and predicted phases of these elements, in the same method. Most of those were relaxed by a learned potential and then loosely by DFT, which in a few left the potential's cell as it was.", "In our tests the cohesive energies of 22 transition metals missed by 0.4 eV per atom on average, and a compound carries its elements' errors in proportion.", "In our tests the cohesive energies of Th to Cm missed by up to 1 eV per atom.", "A label such as N1 counts that element's sites, in the structure's order.", "The formation energy is relative to bcc Rb, fcc Th, hcp Re and N₂ molecules.", "Our list of phases has no other structure of this formula, so none was compared.", "Thorium has no stable isotope, so this crystal is radioactive.", "The gap in r²SCAN is typically 20 to 30% too narrow, by our tests."], "structure": {"cell": {"a": 6.229, "b": 5.963, "c": 7.945, "beta": 104.99}, "sites": [["Rb", "2e", 0.2085, 0.25, 0.4244], ["Th", "2e", 0.2814, 0.25, 0.9412], ["Re", "2e", 0.754, 0.25, 0.8461], ["N", "2e", 0.9445, 0.25, 0.0559], ["N", "2e", 0.941, 0.25, 0.7068], ["N", "4f", 0.4371, 0.5137, 0.1673]], "relaxed_in": "r²SCAN", "before_relaxation": {"source": "a calculated one from the Alexandria database", "space_group": "P2_1/m", "cell": {"a": 6.266, "b": 6.056, "c": 8.048, "beta": 103.77}, "sites": [["Rb", "2e", 0.1997, 0.25, 0.4176], ["Th", "2e", 0.2872, 0.25, 0.9423], ["Re", "2e", 0.7629, 0.25, 0.8503], ["N", "2e", 0.9515, 0.25, 0.0573], ["N", "2e", 0.954, 0.25, 0.7111], ["N", "4f", 0.4301, 0.5152, 0.1618]]}}, "values": {"formation_energy_eV_per_atom": -0.901, "energy_above_hull_meV_per_atom": 8, "cohesive_energy_eV_per_atom": 5.67, "band_gap_eV": 2.72, "gap_is_direct": false, "least_direct_gap_eV": 2.81, "density_g_per_cm3": 6.52, "volume_Å3_per_atom": 20.36, "magnetic_order": "none", "formation_energy_with_spin_orbit_eV_per_atom": -0.891, "band_gap_with_spin_orbit_eV": 2.7, "least_direct_gap_with_spin_orbit_eV": 2.81, "dimensions_of_bonding": 3, "is_polar": false, "nearest_neighbours_Å": {"Re–N": 1.78, "Th–N": 2.4, "Rb–N": 2.96}, "neighbours": {"Rb": "8 N (6 at 2.96 to 3.22 and 2 at 3.70 Å)", "Th": "8 N (6 at 2.40 to 2.57 and 2 at 3.30 Å), 4 Re (1 at 3.17, 1 at 3.22 and 2 at 3.46 Å), 2 Rb at 3.98 and 4.01 Å and 2 Th at 3.98 Å", "Re": "4 N (1 at 1.78, 1 at 1.80 and 2 at 1.83 Å) and 4 Th (1 at 3.17, 1 at 3.22 and 2 at 3.46 Å) [ReN₄ tetrahedron, angles 101 to 119°]", "N1": "1 Re at 1.78 Å, 3 Th (1 at 2.49 and 2 at 3.30 Å) and 1 Rb at 2.96 Å", "N2": "1 Re at 1.80 Å, 1 Th at 2.43 Å and 3 Rb (1 at 3.12 and 2 at 3.22 Å)", "N3": "1 Re at 1.83 Å, 2 Th at 2.40 and 2.57 Å and 2 Rb at 3.19 and 3.70 Å"}, "shortest_distances_of_other_pairs_Å": {"Rb–Re": 3.72}, "lowest_mixture_of_other_formulas": [{"formula": "Rb2ReN3", "space_group": "Cmce", "share_of_atoms": 0.429, "formation_energy_eV_per_atom": -0.472, "structure_is_by_analogy": true}, {"formula": "Th3ReN6", "space_group": "Cmc2_1", "share_of_atoms": 0.357, "formation_energy_eV_per_atom": -1.466, "structure_is_from": "Alexandria"}, {"formula": "ThReN3", "space_group": "Ima2", "share_of_atoms": 0.179, "formation_energy_eV_per_atom": -1.027, "structure_is_from": "Alexandria"}, {"formula": "N2", "space_group": "Pa-3", "share_of_atoms": 0.036, "formation_energy_eV_per_atom": -0.016, "structure_is_from": "the Materials Project"}], "energy_above_that_mixture_meV_per_atom": 8}, "notes_on_the_results": {"notes": ["Through its 8 N, Th shares edges with 4 Th and 4 Re, and corners with 2 Th. Through its 4 N, Re shares edges with 4 Th. That count leaves out Rb.", "No moments survive from a start with parallel spins.", "The band gap is indirect, from a point near k = (0.1, 0.27, −0.17) to the zone-boundary point k = (0.5, 0, 0). The least direct gap lies at a point near k = (0.42, 0, −0.08). Here k is in the reciprocal axes of the conventional cell."]}, "run_times": {"relaxation_and_ground_state": ["The learned potential PET-MAD, first guess at the structure, which DFT may not use (14 atoms): 16 s on 4 vCPUs (Intel Xeon).", "Our DFT code, r²SCAN single point, 2 runs (14 atoms): 6 s (24 k-points) and 14 s (36 k-points, spin-polarised) on 4 vCPUs (AMD EPYC).", "Our DFT code, r²SCAN single point (14 atoms, 150 k-points): 9 s on 16 vCPUs (Intel Xeon).", "Our DFT code, r²SCAN relaxation (14 atoms, 36 k-points, 9 steps): 13 s on 16 vCPUs (Intel Xeon).", "Our DFT code, r²SCAN single point with band energies (14 atoms, 36 k-points, bands at 101 k-points): 21 s on 16 vCPUs (Intel Xeon).", "Our DFT code, r²SCAN single point with band energies, 2 runs (14 atoms, 36 k-points): 12 s (bands at 42 k-points) and 12 s (bands at 10 k-points) on 4 vCPUs.", "Our DFT code, r²SCAN+SOC single point with band energies (14 atoms, 24 k-points, bands at 16 k-points): 13 s on 16 vCPUs (Intel Xeon).", "Together these used 19 vCPU-minutes."]}}